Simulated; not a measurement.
{"step": "C2H4* + O* → CH2CH* + OH*", "face": "Pt(111)", "about": "Part of a network of reactions for the thermal atomic layer deposition of Pt on itself. The slab was cut from the crystal at rev-vdW-DF2's lattice (a = 3.954 Å), and is 6.8 Å thick, with its lowest 50% of atoms held. In rev-vdW-DF2's tests of this slab with Cl, CO and an adatom, a finer k-mesh than the energies' moved an energy of adsorption by up to 0.02 eV (1.5%), a wider cell (where the site was the same) by 0.03 eV (1.7%), and more held layers by 0.04 eV (2.7%), where the percentages are of those energies' mean size.", "method": "Plane-wave PAW DFT in our DFT code. rev-vdW-DF2 made the structures and vibrations, from starts that learned potentials proposed, and r²SCAN+rVV10, optB88-vdW and RPBE are single points on those structures. optB88-vdW is close kin to rev-vdW-DF2, so their agreement shows little, and RPBE has no dispersion, so it binds large fragments too weakly. A star marks what is adsorbed. Each fragment is alone in its cell on a clean face, where a film that grows is crowded and rough. Energies are electronic, with no zero-point energy unless they say so. The slab is Pt76, with its lowest 38 atoms held, in a cell of 1.29 nm² by 22.5 Å, with a dipole correction. Its k-mesh is 2×2 shifted for structures and 3×3 shifted for energies, which are extrapolated from a Gaussian smearing of 0.2 eV. Each energy had a search for lower electronic states. rev-vdW-DF2's also tested for a magnet, and the other methods have spin only where it found one. Wavenumbers are with the slab held still, so by the reduced mass the stretch of a bond to one of its atoms is too low, by up to about half where that atom is much the lighter. Reactants and products are each at their lowest found, and apart, from runs that aren't among those timed here. Atoms count as bonded within 1.22 times the sum of their covalent radii plus 0.1 Å, and hollows of different stacking aren't told apart.", "search": "The learned potential PET-MAD began 18 scans and 40 guesses with the bonds half made, and refined the lowest, which it also tried at 24 other places. Another learned potential climbed from 32 copies of the lowest tops. DFT tried 1 of the lowest paths, and a lower one may exist. Moves between sites and conformers are taken to be faster than the step. One calculator jumped between all these structures, which is the likely cause of any warning on its trajectory's energy.", "known_errors": ["Against 15 barriers of small molecules on Ru, Rh, Ir and NiAl, derived from measurements (three are those of functionals that match molecular beams, one of them RPBE), the mean absolute error was 0.41 eV (46% of the mean size) in rev-vdW-DF2, 0.50 (55%) in r²SCAN+rVV10, 0.35 (39%) in optB88-vdW and 0.16 (18%) in RPBE. On average rev-vdW-DF2 put the 7 from the gas 0.56 eV (77%) too low, the 5 splittings on the surface 0.29 eV (31%) too low and the 3 recombinations 0.28 eV (22%) too high. In rev-vdW-DF2, 29 differences between them of over 0.2 eV (0.87 on average) were 58% off, and 86% had the right sign. So rev-vdW-DF2 missed our pass mark (0.2 eV and 25%, with differences under 50% off and 85% right in sign). RPBE met it. Trends between faces are barely tested. No measured case had a halogen, a precursor or a large ligand, or was on Mo or a silicide.", "A random 162 steps were searched again on PET-MAD alone, about three times as hard and from another seed. In rev-vdW-DF2 its top was over 0.1 eV lower (about 14% of a typical barrier) in 24, and that much higher in 11. Only 10 of the lower ones were converged saddles that lead to the products, and those were at most 0.5 eV lower.", "As a test of the program alone, VASP made r²SCAN+rVV10 single points on the same structures for 1099 steps of smaller fragments without spin. Its barriers differed from our DFT code's by a mean 0.004 eV (0.6% of their mean size), and by at most 0.03."], "outcome": "The top is a saddle that was converged on DFT's forces, with a negative curvature along its mode. DFT relaxations from its two sides gave the structures before and after it. Those could stop at 0.05 eV/Å, so either may be a shelf and no true minimum.", "top_above_the_reactants_eV": {"rev-vdW-DF2": 1.39, "r²SCAN+rVV10": 1.51, "optB88-vdW": 1.48, "RPBE": 1.48, "range": "0.12 eV, 8% of their mean size (0.12 eV without RPBE)"}, "reaction_energy_eV": {"rev-vdW-DF2": 0.07, "r²SCAN+rVV10": 0.07, "optB88-vdW": 0.14, "RPBE": 0.1, "range": "0.07 eV, of values near zero (0.07 eV without RPBE)", "signs": "agree"}, "rates": {"about": "By transition-state theory, at kT/h over the highest in free energy of the top and the two sides, with no tunnelling, diffusion or count of equivalent paths. Where two fragments meet, a constant is per site, and is to be multiplied by both coverages. The adsorbate's atoms vibrate harmonically on a rigid slab, with imaginary modes and those under 50 cm⁻¹ raised to that, which understates the entropy of what is loosely bound.", "°C": [200, 300, 400], "forward": {"rev-vdW-DF2_zero_point_change_to_the_top_eV": -0.18, "rev-vdW-DF2_prefactor_over_the_top_at_300_°C_per_s": "4.6e+12", "log10_rate_constant_per_s": {"rev-vdW-DF2": [-0.3, 2.0, 3.6], "r²SCAN+rVV10": [-1.6, 1.0, 2.7], "optB88-vdW": [-1.2, 1.3, 3.0], "RPBE": [-1.2, 1.2, 3.0], "range": [1.3, 1.0, 0.9], "range_without_RPBE": [1.3, 1.0, 0.9]}}, "backward": {"rev-vdW-DF2_zero_point_change_to_the_top_eV": -0.14, "rev-vdW-DF2_prefactor_over_the_top_at_300_°C_per_s": "6.8e+12", "log10_rate_constant_per_s": {"rev-vdW-DF2": [0.3, 2.5, 4.1], "r²SCAN+rVV10": [-1.0, 1.4, 3.2], "optB88-vdW": [0.1, 2.4, 4.0], "RPBE": [-0.4, 1.9, 3.6], "range": [1.3, 1.1, 0.9], "range_without_RPBE": [1.3, 1.1, 0.9]}}}, "in_rev-vdW-DF2": {"apart": {"C2H4*": "C to 1 Pt (×2)", "O*": "O to 3 Pt", "CH2CH*": "C to 2 Pt; C to 1 Pt", "OH*": "O to 2 Pt"}, "along_the_path": {"before": {"eV_against_the_top_on_the_structures_mesh": -0.93, "parting_C1–H3_Å": 1.1, "forming_H3–O7_Å": 2.69, "bonded": "C to 1 Pt (×2); O to 3 Pt"}, "top": {"eV_against_the_top_on_the_structures_mesh": 0.0, "parting_C1–H3_Å": 1.37, "forming_H3–O7_Å": 1.23, "bonded": "C to 1 Pt (×2); O to 2 Pt"}, "after": {"eV_against_the_top_on_the_structures_mesh": -1.18, "parting_C1–H3_Å": 2.84, "forming_H3–O7_Å": 0.98, "bonded": "C to 2 Pt; C to 1 Pt; O to 2 Pt"}}, "at_the_top": {"bonds_to_the_slab_Å": {"C1–Pt(s)": [2.01], "C4–Pt(s)": [2.1], "O7–Pt(s)": [2.06, 2.06]}, "own_bonds_Å": {"C1–H2": 1.1, "C1–H3": 1.37, "C1–C4": 1.47, "C4–H5": 1.1, "C4–H6": 1.1, "H3–O7": 1.23}, "bader_charge_e": -0.49, "bader_charges_e": {"C1": -0.21, "H2": 0.06, "H3": 0.38, "C4": -0.07, "H5": 0.05, "H6": 0.06, "O7": -0.77}, "work_function_eV": {"clean": 5.95, "with_it": 5.54}, "d_band_centre_of_the_bonded_atoms_when_clean_eV": -2.18, "largest_move_of_a_slab_atom_Å": 0.21, "wavenumbers_cm-1": "1401i 152 185 262 327 431 468 518 577 641 730 953 996 1037 1102 1132 1289 1370 2921 2978 2993", "structure_Å": "C1 0.00 0.00 1.96; H2 0.07 0.84 2.66; H3 1.13 -0.77 1.87; C4 -1.14 -0.92 2.10; H5 -1.99 -0.51 2.66; H6 -0.87 -1.93 2.46; O7 1.93 -1.63 1.52; Pt(s) 0.35 0.50 0.04; Pt(s) -1.74 -1.32 0.13; Pt(s) 0.87 -2.59 0.03; Pt(s) 3.14 -0.81 0.07"}}, "run_times": ["a search for a fragment's poses with the learned potential PET-MAD (82 atoms): 101 s on 16 vCPUs (AMD EPYC).", "a search for a step's saddles with the learned potential PET-MAD (83 atoms): 1,717 s on 16 vCPUs (AMD EPYC).", "rev-vdW-DF2 search for a saddle and its ends in our DFT code, with the learned potential PET-MAD choosing the steps (83 atoms): 693 s on 16 vCPUs (AMD EPYC).", "rev-vdW-DF2 relaxation of a slab in our DFT code (76 atoms): 85 s on 16 vCPUs (Intel Xeon).", "rev-vdW-DF2 single point on a slab in our DFT code, with a search for lower electronic states, 3 runs (76 to 83 atoms): 46 to 999 s each on 16 vCPUs (AMD EPYC, Intel Xeon).", "r²SCAN+rVV10 single point on a slab in our DFT code, with a search for lower electronic states, 2 runs (76 to 83 atoms): 208 to 1,540 s each on 16 vCPUs (AMD EPYC, Intel Xeon).", "optB88-vdW single point on a slab in our DFT code, with a search for lower electronic states, 2 runs (76 to 83 atoms): 71 to 154 s each on 16 vCPUs (AMD EPYC, Intel Xeon).", "RPBE single point on a slab in our DFT code, with a search for lower electronic states, 2 runs (76 to 83 atoms): 76 to 78 s each on 16 vCPUs (AMD EPYC).", "searches for saddles and their ends with a learned potential, and not DFT (83 atoms): 15 s on one shared H100.", "rev-vdW-DF2 force constants of an adsorbate by finite differences in our DFT code, 2 runs (83 atoms): 353 to 726 s each on 16 vCPUs (AMD EPYC)."]}